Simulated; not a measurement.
{"formula": "UIr2Si2", "space_group": "P4/nmm", "property": "orbital make-up of the electronic states", "method": {"name": "r²SCAN, with Löwdin's projections of the states", "program": "our DFT code", "known_error": "In our tests on 61 crystals, our DFT code and VASP agreed within 0.05 eV on a centre and 1 point on a share nine times in ten, but another choice of orbitals often changes a share by 10 to 60% of itself, and typically moves a centre by 0.1 eV, or by 0.3 for an early metal's d and 0.7 for a metal's p."}, "notes": ["Our DFT code projects the states on free atoms' orbitals, made orthogonal by Löwdin's method, and our own script averages over energy, so counts and shares are approximate.", "A shell's centre is the mean energy of the middle 80% of its filled states, over all its element's atoms, and its marks are the means around their 10% and 90% points. Its count includes its share of the bonds, so a formally empty shell has one too.", "Energies are from the Fermi level, and states are counted down to −12 eV, or −17 for U 6d and Si 3p. A shell may have gaps between its marks, so its centre is a mean and needn't be a level. Weight in a distant band can pull a mark far out, and the centre too.", "In reality the 5f states of U are much changed by spin–orbit coupling and by correlation, which are left out, so their figures are only a rough guide.", "Densities of states are of both spins, and are converged to about 5%, except beside narrow peaks and in dips. Those at the Fermi level are averaged over about 0.1 eV, so beside a steep edge they take in its tail.", "The rest of the states lies in shells that aren't named, such as most elements' outer s, or in no orbital, as between the atoms. Most metals' empty p shells aren't projected on, so their neighbours' counts and shares take in part of that weight.", "The d shell of U is wide enough to take in part of the neighbours' states, so its weight in the filled states and at the Fermi level can be too high.", "These states are calculated without spin–orbit coupling, which would split Ir 5d.", "The remaining notes are on the crystal's structure and ground state.", "A real form can lie above another if it is made at high pressure or temperature. DFT can also misrank two forms, as r²SCAN puts rutile above anatase, and hcp Co above bcc.", "A partly filled 5f shell has several states in r²SCAN, and a calculation can end in one that is up to 0.1 eV per atom above the lowest, with another gap and another ranking of the magnetic orders. In our tests, r²SCAN's volumes for metals with moments on uranium ran from 4% too small to 7% too large.", "DFT can miss strong correlation in the 5f bands of uranium, so the real states at the Fermi level may be quite different.", "r²SCAN can give a metal moments that are too large, or that the real one lacks, and can choose the wrong order."], "caution": "The crystal's structure or ground state is in some doubt; see the notes after the results.", "values": {"filled_shells": {"U 6d": {"electrons_per_atom": 2.8, "centre_eV": -3.41, "lower_mark_eV": -8.7, "upper_mark_eV": -0.5}, "U 5f": {"electrons_per_atom": 2.9, "centre_eV": -0.71, "lower_mark_eV": -2.9, "upper_mark_eV": -0.1}, "Ir 5d": {"electrons_per_atom": 8.0, "centre_eV": -3.63, "lower_mark_eV": -6.2, "upper_mark_eV": -1.6}, "Si 3p": {"electrons_per_atom": 2.7, "centre_eV": -4.27, "lower_mark_eV": -7.2, "upper_mark_eV": -0.9}}, "states_at_the_fermi_level_per_eV_per_atom": 0.64, "mean_states_per_eV_per_atom_in_ranges_from_the_fermi_level": {"−1.5 to 0 eV": 0.81, "−0.3 to 0 eV": 0.82, "0 to 0.3 eV": 0.55, "0 to 1.5 eV": 0.9}, "shares_at_the_fermi_level_percent": {"U 5f": 51, "U 6d": 16, "Ir 5d": 16, "Si 3p": 12, "the rest": 6}, "states_at_the_fermi_level_per_eV_per_atom_of_its_element": {"U 6d": 0.5, "U 5f": 1.62, "Ir 5d": 0.25, "Si 3p": 0.19}}, "structure": {"origin_choice": 2, "cell": {"a": 4.138, "c": 9.788}, "sites": [["U", "2c", 0.25, 0.25, 0.2563], ["Ir", "2a", 0.75, 0.25, 0], ["Ir", "2c", 0.25, 0.25, 0.6275], ["Si", "2b", 0.75, 0.25, 0.5], ["Si", "2c", 0.25, 0.25, 0.8687]], "relaxed_in": "r²SCAN", "starting_structure": "a measured one from the Crystallography Open Database"}, "ground_state": {"method": "r²SCAN", "program": "our DFT code", "energy_above_hull_meV_per_atom": 16, "magnetic_order": "antiferromagnetic"}, "notes_on_the_results": {"notes": ["Within 1.5 eV of the Fermi level the density of states, per eV and atom and averaged over about 0.1 eV, is highest (1.66) at +1.10 eV. Within 1.5 eV of the Fermi level it is lowest (0.48) at +0.35 eV.", "The remaining notes are on the crystal's structure and ground state.", "The crystal lies 16 meV per atom above another structure of this formula, one from the Materials Project in space group I4/mmm.", "The ground state's moments on uranium are the spins alone, without the orbital moments that spin–orbit coupling brings. The real moments on uranium, and their order, may be quite different, and in many such metals they vanish.", "In its magnetic order, a distortion shifts atoms by up to 0.03 Å, which is averaged out in the structure that is given."]}, "run_times": {"this_property": ["Our DFT code, r²SCAN single point with density of states (20 atoms, 180 k-points, 896-point k-mesh for the density of states, spin-polarised): 2.9 min on 16 vCPUs (AMD EPYC)."]}}